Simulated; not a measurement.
{"formula": "Sc2P", "space_group": "Pnma", "property": "plasma frequency and Fermi velocity", "method": {"name": "r²SCAN", "program": "The DFT code and BoltzTraP2 26.3.1", "known_error": "In our tests on 28 metals, its plasma frequencies missed the measured ones by 13% in the median and were mostly too high, most of all in the magnets Fe and FeSn, at 1.7 and 2.6 times the measured."}, "notes": ["BoltzTraP2 interpolated the bands from 168 irreducible k-points. The sums over the Fermi surface are at 300 K, without spin–orbit coupling. The plasma frequency is Drude's, unscreened. All electrons are taken to have one mean free path λ, which isn't calculated. Correlations that make electrons heavier are left out.", "These are the figures of the magnetic order that is given, and can change much with that order."], "caution": "The crystal's structure or ground state is in some doubt; see the notes after the results.", "values": {"plasma_frequency_eV": 2.18, "rms_fermi_velocity_1e5_m_per_s": 2.28, "resistivity_times_mean_free_path_1e-16_ohm_m2": 24.3, "lowest_plasma_frequency_eV": 1.75, "highest_plasma_frequency_eV": 2.84, "resistivity_times_mean_free_path_along_best_axis_1e-16_ohm_m2": 14.3, "resistivity_times_mean_free_path_along_worst_axis_1e-16_ohm_m2": 40.2, "spin_polarisation_of_current_percent": 5}, "structure": {"cell": {"a": 7.03, "b": 3.846, "c": 8.276}, "sites": [["Sc", "4c", 0.0374, 0.25, 0.1616], ["Sc", "4c", 0.1338, 0.25, 0.5642], ["P", "4c", 0.2491, 0.25, 0.866]], "relaxed_in": "r²SCAN", "starting_structure": "a calculated one from the Open Quantum Materials Database"}, "ground_state": {"method": "r²SCAN", "program": "dft", "energy_above_hull_meV_per_atom": 56, "magnetic_order": "ferromagnetic", "kind_of_order_is_decided_in_this_method": false}, "notes_on_the_results": {"notes": ["The plasma frequency is 2.84 eV along b, 1.79 along a and 1.75 along c, with a root mean square of 2.18.", "The resistivity times λ is 14.3 × 10⁻¹⁶ Ω m² along b, 34.7 along a and 40.2 along c, with a harmonic mean of 24.3.", "The mean plasma frequency is 1.58 eV for the majority spin and 1.51 eV for the minority spin, which add in squares. In these sums the two spins have 0.36 and 0.30 states per eV and atom, with root-mean-square velocities of 2.23 and 2.34 × 10⁵ m/s. With one relaxation time, the current's spin polarisation is 5%, in favour of the majority spin.", "The remaining notes are on the crystal's structure and ground state.", "Another structure of this formula, one built by analogy with a form of Sc₂Sb, in space group P4/nmm, lies 21 meV per atom below the crystal.", "The magnetic order is undecided, since the lowest states are too close to rank with confidence. DFT often gives a metal weak moments that the real one lacks, so this one's may not be real."]}, "run_times": {"this_property": ["r²SCAN single point with band energies, 3 runs (12 atoms, 396 k-points, spin-polarised): from 35 s (bands at 69 k-points) to 54 s (bands at 320 k-points) on 16 vCPUs (Intel Xeon), summing to 2.3 min.", "BoltzTraP2, band interpolation and Boltzmann transport, 2 runs (12 atoms, 19 bands): 4 s (69 irreducible k-points) and 4 s (168 irreducible k-points) on 4 vCPUs (AMD EPYC).", "Together these used 38 vCPU-minutes."]}}